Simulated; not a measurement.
{"formula": "NbAu4", "space_group": "I4/mmm", "property": "Bader charges", "method": {"name": "r²SCAN, with Bader's analysis of the density", "program": "our DFT code", "known_error": "In our tests on over 100 crystals, our DFT code's and VASP's mean charges of an element differed by 0.01 e in the median, and by about 0.3 e at most, in perchlorates, where our DFT code's match a calculation with all the electrons."}, "notes": ["Sites are numbered by element in the order of the structure's list, and are given only where an element's atoms differ by 0.05 e or more.", "A Bader charge is not an oxidation state: in a salt it's usually smaller, and in an alloy it also counts how the atoms share the space.", "Our own script averages the atoms' charges, and gives any maximum of the density on a bond between two like atoms of a non-metal or metalloid to those atoms.", "Electrons between the atoms, as in an electride, count as an atom's unless the density has a maximum there.", "The values leave out spin–orbit coupling."], "caution": "The crystal's structure or ground state is in some doubt; see the notes after the results.", "structure": {"cell": {"a": 2.922, "c": 20.506}, "sites": [["Nb", "2a", 0, 0, 0], ["Au", "4e", 0, 0, 0.1995], ["Au", "4e", 0, 0, 0.4029]], "relaxed_in": "r²SCAN", "starting_structure": "a calculated one from the Alexandria database"}, "values": {"mean_charges_e": {"Nb": 1.17, "Au": -0.29}, "charges_of_unlike_sites_e": {"Au1": -0.06, "Au2": -0.53}, "mean_basin_volumes_Å3": {"Nb": 14.0, "Au": 18.4}}, "ground_state": {"method": "r²SCAN", "program": "our DFT code", "energy_above_hull_meV_per_atom": 3, "magnetic_order": "none"}, "notes_on_the_results": {"notes": ["The remaining notes are on the crystal's structure and ground state.", "Learned potentials relaxed some other structures of this formula and put them higher, and DFT didn't calculate them, so one may still be lower."]}, "run_times": {"this_property": ["Our DFT code, r²SCAN single point with Bader charges (5 atoms, 1,152 k-points): 15 s on 4 vCPUs (AMD EPYC)."]}}